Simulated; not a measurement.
{"formula": "LiCd3", "space_group": "P6_3/mmc", "property": "Bader charges", "method": {"name": "r²SCAN, with Bader's analysis of the density", "program": "our DFT code", "known_error": "In our tests on over 100 crystals, our DFT code's and VASP's mean charges of an element differed by 0.01 e in the median, and by about 0.3 e at most, in perchlorates, where our DFT code's match a calculation with all the electrons."}, "notes": ["A Bader charge is not an oxidation state: in a salt it's usually smaller, and in an alloy it also counts how the atoms share the space.", "Our own script averages the atoms' charges, and gives any maximum of the density on a bond between two like atoms of a non-metal or metalloid to those atoms.", "Electrons between the atoms, as in an electride, count as an atom's unless the density has a maximum there."], "values": {"mean_charges_e": {"Li": 0.86, "Cd": -0.29}, "mean_basin_volumes_Å3": {"Li": 3.8, "Cd": 24.8}}, "structure": {"cell": {"a": 6.117, "c": 4.834}, "sites": [["Li", "2c", "1/3", "2/3", 0.25], ["Cd", "6h", 0.8305, 0.661, 0.25]], "relaxed_in": "r²SCAN", "starting_structure": "a calculated one from the Materials Project"}, "ground_state": {"method": "r²SCAN", "program": "our DFT code", "energy_above_hull_meV_per_atom": 0, "magnetic_order": "none"}, "run_times": {"this_property": ["Our DFT code, r²SCAN single point with Bader charges (8 atoms, 640 k-points): 22 s on 4 vCPUs (Intel Xeon)."]}}